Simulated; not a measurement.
{"formula": "Sc6ZnTe2", "space_group": "P-62m", "property": "relaxed structure and formation energy", "method": {"name": "r²SCAN", "program": "dft", "known_error": "On compounds other than oxides and halides in our tests, it missed measured formation enthalpies by 0.06 eV per atom and volumes by 1.6% on average. Its competing phases and elements may have used any of our builds. Put on one zero, their energies agreed within 0.13 meV per atom in nine of ten, but about one magnetic run in fifty ended in another state."}, "notes": ["A learned potential took the relaxation's first steps, and DFT finished it. No distortion of lower symmetry was looked for, except any that an order of spins or orbitals brings, so the crystal may be unstable against one.", "The values with spin–orbit coupling rest on a further run, with no atom moved. All the others leave it out.", "The hull is built from a list of measured and predicted phases of these elements, in the same method. Most of those were relaxed by a learned potential and then loosely by DFT, which in a few left the potential's cell as it was.", "In our tests the cohesive energies of 22 transition metals missed by 0.4 eV per atom on average, and a compound carries its elements' errors in proportion.", "The states at the Fermi level are averaged over about 0.1 eV.", "A label such as Sc1 counts that element's sites, in the structure's order.", "The formation energy is relative to hcp Sc (ferromagnetic in r²SCAN, unlike the real metal; the moments lower that metal by about 40 meV per Sc atom), hcp Zn and trigonal Te.", "Our list of phases has no other structure of this formula, so none was compared."], "values": {"formation_energy_eV_per_atom": -0.703, "energy_above_hull_meV_per_atom": 12, "cohesive_energy_eV_per_atom": 4.06, "band_gap_eV": 0.0, "states_at_fermi_level_per_eV_per_atom": 0.98, "unenhanced_sommerfeld_coefficient_mJ_per_K2_per_mol_of_atoms": 2.3, "density_g_per_cm3": 4.88, "volume_Å3_per_atom": 22.3, "magnetic_order": "none", "list_of_orders": [{"order": "parallel spins", "energy_meV_per_magnetic_atom": -0.9}, {"order": "no moments", "energy_meV_per_magnetic_atom": 0}], "formation_energy_with_spin_orbit_eV_per_atom": -0.698, "band_gap_with_spin_orbit_eV": 0.0, "states_at_fermi_level_with_spin_orbit_per_eV_per_atom": 0.98, "dimensions_of_bonding": 3, "is_polar": false, "nearest_neighbours_Å": {"Sc–Zn": 2.71, "Sc–Te": 2.98}, "neighbours": {"Sc1": "4 Te at 3.06 Å, 1 Zn at 3.08 Å and 6 Sc (4 at 3.31 and 2 at 3.38 Å)", "Sc2": "2 Zn at 2.71 Å (90° apart), 2 Te at 2.98 Å and 8 Sc (6 at 3.31 and 2 at 3.38 Å)", "Zn": "9 Sc (6 at 2.71 and 3 at 3.08 Å) [tricapped trigonal prism]", "Te": "9 Sc (3 at 2.98 and 6 at 3.06 Å)"}, "shortest_distances_of_other_pairs_Å": {"Zn–Zn": 3.85}, "lowest_mixture_of_other_formulas": [{"formula": "Sc2Te", "space_group": "Pnma", "share_of_atoms": 0.667, "formation_energy_eV_per_atom": -0.924, "structure_is_from": "the Materials Project"}, {"formula": "Sc2Zn", "space_group": "Pnma", "share_of_atoms": 0.333, "formation_energy_eV_per_atom": -0.295, "structure_is_from": "OQMD"}], "energy_above_that_mixture_meV_per_atom": 12}, "structure": {"cell": {"a": 7.76, "c": 3.849}, "sites": [["Sc", "3f", 0.3964, 0, 0], ["Sc", "3g", 0.7538, 0, 0.5], ["Zn", "1a", 0, 0, 0], ["Te", "2d", "1/3", "2/3", 0.5]], "relaxed_in": "r²SCAN", "before_relaxation": {"source": "a calculated one from the Alexandria database", "space_group": "P-62m", "cell": {"a": 7.791, "c": 3.837}, "sites": [["Sc", "3f", 0.3969, 0, 0], ["Sc", "3g", 0.7519, 0, 0.5], ["Zn", "1a", 0, 0, 0], ["Te", "2d", "1/3", "2/3", 0.5]]}}, "notes_on_the_results": {"notes": ["Through its 4 Te, Sc1 shares edges with 8 Sc, and corners with 16 Sc (Sc–Te–Sc 66 to 141°). Through its 2 Te, Sc2 shares edges with 2 Sc, and corners with 12 Sc (Sc–Te–Sc 66 to 141°). That count leaves out Zn.", "The relaxed crystal is itself among the listed phases, one from Alexandria.", "This is the lowest state found from seven collinear starts. The list's distances and energies, per Sc, are from rougher runs with fewer k-points, on the structure relaxed from parallel spins. With the two compared states relaxed and with the full k-points, none of them keeps its moments."]}, "run_times": {"relaxation_and_ground_state": ["The learned potential PET-MAD, first guess at the structure, which DFT may not use (9 atoms): 9 s on 4 vCPUs (Intel Xeon).", "r²SCAN single point, 20 runs: from 16 s (9 atoms, 225 k-points, spin-polarised, light settings) to 1.8 min (9 atoms, 637 k-points, spin-polarised) on 4 vCPUs, summing to 16 min.", "r²SCAN single point, 2 runs (18 atoms, spin-polarised, light settings): 27 s (162 k-points) and 45 s (5×5×5 k-mesh) on 16 vCPUs.", "r²SCAN relaxation (9 atoms, 250 k-points, 6 steps): 36 s on 4 vCPUs (Intel Xeon 6975P-C).", "r²SCAN relaxation (9 atoms, 637 k-points, 6 steps): 18 s on 16 vCPUs (AMD EPYC).", "r²SCAN single point with band energies (9 atoms, 250 k-points, bands at 128 k-points): 31 s on 4 vCPUs (Intel Xeon 6975P-C).", "r²SCAN single point with density of states (9 atoms, 128 k-points, 1,024-point k-mesh for the density of states): 24 s on 4 vCPUs (Intel Xeon 6975P-C).", "r²SCAN+SOC single point with density of states (9 atoms, 128 k-points, 1,024-point k-mesh for the density of states): 20 s on 16 vCPUs (AMD EPYC).", "Together these used 1.7 vCPU-hours."]}}